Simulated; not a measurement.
{"formula": "Pt2InGa", "space_group": "Pmmn", "property": "plasma frequency and Fermi velocity", "method": {"name": "r²SCAN", "program": "The DFT code and BoltzTraP2 26.3.1", "known_error": "In our tests on 28 metals, its plasma frequencies missed the measured ones by 13% in the median and were mostly too high, most of all in the magnets Fe and FeSn, at 1.7 and 2.6 times the measured."}, "notes": ["BoltzTraP2 interpolated the bands from 594 irreducible k-points. The sums over the Fermi surface are at 300 K, without spin–orbit coupling. The plasma frequency is Drude's, unscreened. All electrons are taken to have one mean free path λ, which isn't calculated. Correlations that make electrons heavier are left out."], "values": {"plasma_frequency_eV": 6.18, "rms_fermi_velocity_1e5_m_per_s": 10.2, "resistivity_times_mean_free_path_1e-16_ohm_m2": 14.1, "lowest_plasma_frequency_eV": 4.72, "highest_plasma_frequency_eV": 7.17, "resistivity_times_mean_free_path_along_best_axis_1e-16_ohm_m2": 10.3, "resistivity_times_mean_free_path_along_worst_axis_1e-16_ohm_m2": 23.4}, "structure": {"origin_choice": 2, "cell": {"a": 3.954, "b": 5.567, "c": 6.676}, "sites": [["Pt", "4e", 0.25, 0.5007, 0.2183], ["In", "2a", 0.25, 0.25, 0.5775], ["Ga", "2b", 0.25, 0.75, 0.8972]], "relaxed_in": "r²SCAN", "starting_structure": "a calculated one from the Open Quantum Materials Database"}, "ground_state": {"method": "r²SCAN", "program": "dft", "energy_above_hull_meV_per_atom": 0, "magnetic_order": "none"}, "notes_on_the_results": {"notes": ["The plasma frequency is 7.17 eV along a, 6.40 along c and 4.72 along b, with a root mean square of 6.18. On their own k-mesh, these sums have 0.26 states per eV and atom at the Fermi level.", "The resistivity times λ is 10.3 × 10⁻¹⁶ Ω m² along a, 13.5 along c and 23.4 along b, with a harmonic mean of 14.1."]}, "run_times": {"this_property": ["r²SCAN single point with band energies (8 atoms, 280 k-points, bands at 96 k-points): 19 s on 4 vCPUs (AMD EPYC).", "r²SCAN single point with band energies, 4 runs (8 atoms, 280 k-points): from 9 s (bands at 236 k-points) to 15 s (bands at 320 k-points) on 16 vCPUs (AMD EPYC), summing to 49 s.", "BoltzTraP2, band interpolation and Boltzmann transport, 3 runs (8 atoms, 6 bands): from 12 s (236 irreducible k-points) to 14 s (96 irreducible k-points) on 4 vCPUs (Intel Xeon), summing to 39 s.", "Together these used 17 vCPU-minutes."]}}